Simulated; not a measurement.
{"formula": "CsTlVCl6", "space_group": "C2", "property": "refractive index and optical absorption", "method": {"name": "r²SCAN+U+rVV10 by independent particles, moved to HSE06's gap, without excitons, local fields, phonons or spin–orbit coupling", "program": "dft", "known_error": "We have no test on magnets, and in our tests on 54 other crystals with direct gaps over 1.2 eV, it missed the refractive index measured below the gap by 3% on average."}, "notes": ["In a magnet one shift for all transitions is crude, and those within an ion's own shell, which colour many such crystals, are missing. If p, d or f levels of Tl form a band edge, spin–orbit coupling mixes them, which can brighten a weak or forbidden transition, though not one that parity forbids, and can shrink the spread between polarisations.", "HSE06 can hold up moments and open a false gap in a compound that is really a metal, as many with one d electron or a mixed valence are.", "The onsets share the error of HSE06's gap. In our tests on 44 magnetic insulators of 3d metals, HSE06 missed the measured gap, mostly an edge of absorption, by 0.7 eV on average, and was usually too wide.", "Coordinates of k are in the reciprocal axes of the conventional cell.", "The remaining notes are on the crystal's structure and ground state.", "In our tests on five chlorides and bromides, the gap in r²SCAN with a U was up to 1.5 eV too narrow.", "r²SCAN+U+rVV10 can choose the wrong magnetic order, or give one to a crystal that really has none.", "A U can give moments to a compound with one d electron that really has none, as it does the metal SrVO₃, and VO₂, whose ions really pair.", "With a U, an order of the d orbitals can distort a crystal far more than it really does."], "caution": "Some of these results are doubtful; see the notes after them.", "structure": {"cell": {"a": 8.026, "b": 10.474, "c": 6.823, "beta": 95.42}, "sites": [["Cs", "2a", 0, 0, 0], ["Tl", "2b", 0, 0.7393, 0.5], ["V", "2b", 0, 0.3367, 0.5], ["Cl", "4c", 0.1565, 0.4943, 0.6692], ["Cl", "4c", 0.1655, 0.1869, 0.6712], ["Cl", "4c", 0.1799, 0.3338, 0.2471]], "relaxed_in": "r²SCAN+U+rVV10 (U = 1 eV on V)", "starting_structure": "a calculated one from the Alexandria database"}, "values": {"refractive_index_at_long_wavelengths": 2.03, "electronic_permittivity": 4.11, "refractive_index_at_589_nm": 2.12, "refractive_index_at_589_nm_by_polarisation": {"at 9° from a": 1.96, "nearly perpendicular to the ab plane": 2.0, "along b": 2.43}, "birefringence_at_long_wavelengths": 0.284, "birefringence_at_589_nm": 0.479, "abbe_number": null, "onset_of_direct_absorption_at_1_per_μm_eV": 1.72, "onset_above_band_gap_eV": 0.02, "onset_of_direct_absorption_at_10_per_μm_eV": 1.76, "direct_absorption_at_589_nm_per_μm": 9.6, "efficiency_of_an_ideal_solar_cell_0.5_μm_thick_by_direct_absorption_percent": 28.1}, "ground_state": {"method": "r²SCAN+U+rVV10", "program": "dft", "energy_above_hull_meV_per_atom": 114, "magnetic_order": "ferromagnetic", "kind_of_order_is_decided_in_this_method": false}, "notes_on_the_results": {"notes": ["Every transition is moved up by 0.83 eV, which makes the least direct gap 1.72 eV, as in HSE06. That is also its band gap, to within 0.02 eV.", "The transition across r²SCAN+U+rVV10's least direct gap, at the zone-boundary point k = (0.5, 0.5, 0), is weak: its Kane energy 2|p|²/m is 0.28 eV, as a mean over polarisations. No transition at that point up to 3.0 eV higher has a mean Kane energy of 1 eV. But absorption is strong just above that gap, so the transition across the least direct gap doesn't describe the edge.", "Some polarisation reaches 1 per μm at 1.72 eV, and at 2.51 eV all of them do, a spread of 0.79 eV. The first polarisation lies at 6° from a and the last at 3° from c, 75° apart.", "Up to 9 eV, the mean ε₂, smoothed by 0.1 eV, has 5 peaks, of which the lowest in energy and the most prominent are 2.6 at 1.8 eV, 2.3 at 3.0 eV, 1.7 at 4.4 eV and 3.7 at 7.1 eV.", "Light of 589 nm lies above the direct gap, so the index there is the real part of a complex one, which we haven't tested and which can change fast with the wavelength. The mean index rises by 0.0757 from 656 to 486 nm, for an Abbe number of 14.8, which doesn't count, since the crystal absorbs at or near those wavelengths.", "Sunlight (AM1.5G) offers 22.2 mA/cm² above the band gap of 1.71 eV, of which a film 500 nm thick on a mirror, with no reflection at its front, absorbs 21.6. With only the radiative loss of a perfect absorber with that gap, a film's efficiency would be 28.1%.", "The remaining notes are on the crystal's structure and ground state.", "The crystal's relaxation moved far from the starting structure.", "The crystal's relaxation began in space group P312 with 9 atoms in the primitive cell, and didn't keep that symmetry.", "The magnetic order is undecided, since the lowest states are too close to rank with confidence."]}, "run_times": {"this_property": ["HSE06 single point with band energies (9 atoms, 24 k-points, bands at 6 k-points, spin-polarised): 42 s on 16 vCPUs (Intel Xeon).", "r²SCAN+U+rVV10 single point with independent-particle optics (9 atoms, 144 k-points, 72-point k-mesh for the optics, 94 bands, k·p interpolation between the k-points, spin-polarised): 45 s on 16 vCPUs (Intel Xeon).", "r²SCAN+U+rVV10 single point with independent-particle optics (9 atoms, 144 k-points, 1 k-point for the optics, 21 empty bands, spin-polarised): 49 s on 16 vCPUs (Intel Xeon).", "Together these used 36 vCPU-minutes."]}}